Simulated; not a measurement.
{"formula": "RbH2PO2", "space_group": "Pnma", "property": "point defect", "of": {"defect": "C on O's site"}, "method": {"name": "r²SCAN supercell at one k-point, searched from several starting structures in PBEsol, corrected for its size, and set against HSE06's band edges", "program": "VASP 6.6.1, with our DFT code for the band edges and the permittivity, and pydefect 0.10.1 for the correction", "known_error": "Twenty-four acceptors' levels were 0.26 eV from measured ones on average, and mostly too deep; formation energies were 0.5 eV off for Schottky and Frenkel pairs, nearly all in halides, and a like calculation of neutral oxygen vacancies was 0.8 eV off."}, "notes": ["Charges from +2 to −2 were calculated, in a supercell of 48 atoms whose images lie 9.9 Å apart. There, at one mean-value k-point, away from Γ, VASP relaxed 17 defect structures with PBEsol, and then, with r²SCAN, the best at each charge that the defect held. A relaxation stops, often at its first step in the second functional, once it is predicted to gain under 4 meV more in the first or 8 meV in the second, and that gain is counted. One that runs out of steps may have up to 50 meV left. The size correction (after Kumagai and Oba) uses a static permittivity of 4.4 to 4.8 by axis.", "Only the nearest neighbours are listed, so longer bonds may be left out.", "The remaining notes are on the crystal's structure and ground state.", "The gap in r²SCAN is typically 20 to 30% too narrow, by our tests."], "caution": "Some of these results are doubtful; see the notes after them.", "structure": {"cell": {"a": 7.887, "b": 6.444, "c": 7.528}, "sites": [["Rb", "4c", 0.1293, 0.25, 0.1394], ["H", "4c", -0.0177, 0.25, 0.5547], ["H", "4c", 0.2613, 0.25, 0.5509], ["P", "4c", 0.1232, 0.25, 0.6725], ["O", "8d", 0.1251, 0.0492, 0.7746]], "relaxed_in": "r²SCAN", "starting_structure": "a measured one from the Crystallography Open Database"}, "values": {"stable_charges": null, "transition_levels": null, "formation_energy_with_fermi_level_at_valence_band_top_eV": null, "formation_energy_with_fermi_level_in_mid_gap_eV": null}, "ground_state": {"method": "r²SCAN", "program": "our DFT code", "energy_above_hull_meV_per_atom": 37, "magnetic_order": "none"}, "notes_on_the_results": {"notes": ["The band edges are HSE06's, by our DFT code, 6.8 eV apart. Aligned by the mean electrostatic potential, HSE06's valence-band top lies 0.68 eV below r²SCAN's, and its conduction-band bottom 0.31 eV above r²SCAN's, whose gap is 5.79 eV with the supercell's settings. Unless it is said below, a deep level stays put while those edges move, so its depth changes by that edge's shift.", "The defect's levels aren't settled, since at a charge of +2 the whole cell rearranged. Started from the same rearrangement, the perfect supercell gains nothing that matters in PBEsol, so the rearrangement is the defect's own, and reaches too far for this cell.", "The study goes on without counting those runs of the defect, so none of the numbers below is settled. That leaves no calculated state at a charge of +2, though one there may be stable. It may lie far lower, so any formation energy below may be far too high, and any charge beyond those that were calculated is a guess. As the Fermi level rises through the gap, the defect's charge goes from +1 to 0, then −1. (+1/0) lies 2.82 eV above the valence-band top and 3.97 eV below the conduction-band bottom. (0/−1) isn't settled: it comes out 5.05 eV above the valence-band top and 1.73 eV below the conduction-band bottom, but would move towards the trapped hole's level by as much as that one is too deep. The crossing (0/−2) doesn't depend on that, and lies 5.92 eV above the valence-band top.", "At a charge of −2, it has 1 H at 1.11 Å, where O had 1 P at 1.51 Å (of which 1 P is now 1.72 Å away), and lies 0.7 Å off the site, and one H atom has moved 1.5 Å off its site. At a charge of 0, it has 1 H at 1.10 Å and 1 P at 1.61 Å, where O had 1 P at 1.51 Å, and lies 1.2 Å off the site, and one H atom has moved 1.6 Å off its site. At a charge of +1, with one unpaired electron and 85% of the atoms' spin on one P and two O, it has 2 H at 1.08 Å and 1 P at 1.62 Å, where O had 1 P at 1.51 Å, and lies 1.6 Å off the site, and 2 H atoms have moved 1.5 to 1.7 Å off their sites. At a charge of −1 the defect has the trapped hole. 31% of its orbital is on one C, with 20% on one P, 14% on one O and 7% on one Rb nearby. The C's bond to H, of 1.11 Å, hardly changes.", "Formation energy, not settled: 4.10 eV with the Fermi level in mid-gap (1.28 eV at the valence-band top and 2.37 eV at the conduction-band bottom), with chemical potentials, counted from the elements at 0 K, of −1.22 eV for C and −3.41 eV for O, in equilibrium with solid PH₃ from our own calculations, solid Rb₂HPO₃ (structure by analogy), solid RbH₂PO₄ from the Materials Project, solid CH₄ from the Materials Project and solid RbPO₃ from the Materials Project. By these energies the crystal can't form from H₂ and O₂ at 1000 K and 1 bar (−0.71 eV for H and −1.10 eV for O), so, of the growths that its competing phases allow, the one that needs the least of those gases is taken, whether or not it is the best. These energies put the crystal 37 meV per atom above its competing phases of other formulas, so it is taken as level with them, which narrows the chemical potentials' range or fixes them.", "At a charge of +1 the defect can capture an electron from the conduction-band bottom, which frees 3.97 eV. Its luminescence isn't settled, since its levels aren't, so these numbers are only for information. The atoms then rearrange, by 5.9 amu^½ Å in mass-weighted distance, and give 1.92 eV to phonons, so the emission peaks at 2.05 eV. Of that relaxation, 0.43 eV is the correction for the cell's size, mostly for the ions' polarisation beyond it. The motion and its forces are only those within the cell. An atom moves by 1.5 Å or more, so that distance is too long if a like site lies nearer. By the forces that set off that motion, the phonons' mean energy is 72 meV, and so the Huang–Rhys factor is 27. That makes the band 0.87 eV wide at half its height in the cold, and 0.93 eV at 300 K. The two states' parabolas cross 0.54 eV up, which is the classical barrier to capture without light. Any error in HSE06's gap passes into these energies.", "At a charge of +2 at least one starting structure didn't settle, or rearranged the whole cell, and is left out.", "These further numbers aren't settled. A state at a charge of +2 isn't counted, since the whole cell rearranged. If it is counted, then by r²SCAN's own states, at +2, +1, 0, −1 and −2, without the trapped one, (+2/0) lies 3.09 eV above the valence-band top."]}, "run_times": {"this_property": ["Our DFT code, r²SCAN single point (24 atoms, 36 k-points): 13 s on 4 vCPUs (Intel Xeon).", "Our DFT code, HSE06 single point with band energies (24 atoms, 3×3×3 k-mesh, bands at 5 k-points): 2.6 min on 16 vCPUs (Intel Xeon).", "Our DFT code, r²SCAN single point with band energies (24 atoms, 54 k-points, bands at 4 k-points): 18 s on 4 vCPUs (Intel Xeon).", "Our DFT code, r²SCAN DFPT Γ-point phonons, permittivity and Born charges with their ground state (24 atoms, 36 k-points, further k-points of its own for the field's response): 31 s on 16 vCPUs (AMD EPYC).", "pydefect, finite-size charge corrections, 23 runs: 2 to 3 s each on 4 vCPUs (AMD EPYC), summing to 59 s.", "Its runs, timed or not, include those on the perfect crystal, and any on an element, but not those behind its hull of competing phases."]}}